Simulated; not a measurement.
{"formula": "WMoSe2S2", "space_group": "P-6m2", "property": "electric field gradients and quadrupole couplings", "method": {"name": "r²SCAN+rVV10", "program": "dft", "known_error": "In our tests on 74 crystals, 83 quadrupole couplings of various elements lay typically 10% from the measured ones, and within 25% four times in five, though small ones can be far off."}, "notes": ["The gradients are for atoms at rest. Vzz is the tensor's principal value of largest size. A coupling is the size of eQVzz/h, for the isotope's tabulated quadrupole moment Q (Stone, IAEA, INDC(NDS)-0833, 2021).", "Spin–orbit coupling is left out, which can move the gradients at and beside W. In our tests it moved some heavy elements' by next to nothing, and Bi's in Bi₂Se₃ by over half.", "We haven't compared a gradient at W with measurement, so the known error doesn't cover it.", "The remaining notes are on the crystal's structure and ground state.", "With spin–orbit coupling a gap in r²SCAN+rVV10 is usually too narrow, so it needn't be nearer the real one than the gap without."], "caution": "The crystal's structure or ground state is in some doubt; see the notes after the results.", "values": {"sites": {"W": {"Vzz_1e21_V_per_m2": -15.1, "asymmetry": 0.0}, "Mo": {"Vzz_1e21_V_per_m2": -8.47, "asymmetry": 0.0, "isotope": "95Mo", "quadrupole_coupling_size_MHz": 4.5, "highest_NQR_line_MHz": 1.35}, "Se": {"Vzz_1e21_V_per_m2": -7.33, "asymmetry": 0.0}, "S": {"Vzz_1e21_V_per_m2": -5.8, "asymmetry": 0.0, "Vzz_axis": "along c", "isotope": "33S", "quadrupole_coupling_size_MHz": 9.73, "highest_NQR_line_MHz": 4.86}}}, "structure": {"cell": {"a": 3.236, "c": 12.781}, "sites": [["W", "1a", 0, 0, 0], ["Mo", "1d", "1/3", "2/3", 0.5], ["Se", "2h", "1/3", "2/3", 0.1321], ["S", "2g", 0, 0, 0.3798]], "relaxed_in": "r²SCAN+rVV10", "starting_structure": "a calculated one from the Alexandria database"}, "ground_state": {"method": "r²SCAN+rVV10", "program": "dft", "energy_above_hull_meV_per_atom": 44, "magnetic_order": "none"}, "notes_on_the_results": {"notes": ["By Löwdin's projections, S's p orbital along the axis of Vzz holds 1.55 electrons, and the two across it 1.39 each on average. These counts move charge from anions to cations, so they compare only between sites with like neighbours, and to about 0.03 electron. In our tests an imbalance of under 0.2 electron followed the gradient poorly.", "The remaining notes are on the crystal's structure and ground state.", "Another structure of this formula, one from the Materials Project in space group P3m1, lies 13 meV per atom below the crystal.", "At its size, the gap in r²SCAN+rVV10 is typically 20 to 40% too narrow, by our tests, and can be under half the real one."]}, "run_times": {"this_property": ["r²SCAN+rVV10 single point with electric field gradients (6 atoms, 432 k-points): 17 s on 4 vCPUs (Intel Xeon).", "r²SCAN+rVV10 single point (6 atoms, 432 k-points): 17 s on 4 vCPUs (Intel Xeon).", "Together these used 2.3 vCPU-minutes."]}}